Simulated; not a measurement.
{"formula": "VIr2Pd", "space_group": "Amm2", "property": "electric field gradients and quadrupole couplings", "method": {"name": "r²SCAN", "program": "our DFT code", "known_error": "These runs use our DFT code's usual PAW data, as the ground state did."}, "notes": ["The gradients are for atoms at rest. Vzz is the tensor's principal value of largest size. A coupling is the size of eQVzz/h, for the isotope's tabulated quadrupole moment Q (Stone, IAEA, INDC(NDS)-0833, 2021). A site's number counts its element's sites in the structure's order.", "Spin–orbit coupling is left out, which can move the gradients at and beside Ir. In our tests it moved some heavy elements' by next to nothing, and Bi's in Bi₂Se₃ by over half.", "The gradients are those of the magnetic state, whose order, uneven filling of the orbitals or slight distortion can give a site a gradient or an asymmetry that the structure's symmetry forbids. Where it makes a site's atoms differ, the largest is given. An NQR line leaves out the hyperfine field of that order, which would split it."], "caution": "Some of these results are doubtful; see the notes after them.", "structure": {"cell": {"a": 4.334, "b": 5.423, "c": 9.479}, "sites": [["V", "2a", 0, 0, 0], ["V", "2b", 0.5, 0, 0.3452], ["Ir", "2a", 0, 0, 0.5052], ["Ir", "2b", 0.5, 0, 0.8403], ["Ir", "4d", 0, 0.2496, 0.7587], ["Pd", "4e", 0.5, 0.2463, 0.0917]], "relaxed_in": "r²SCAN", "starting_structure": "a calculated one from the Open Quantum Materials Database"}, "values": {"sites": {"V1": {"Vzz_1e21_V_per_m2": -0.35, "asymmetry": 0.83, "isotope": "51V", "quadrupole_coupling_size_MHz": 0.441, "highest_NQR_line_MHz": 0.088}, "V2": {"Vzz_1e21_V_per_m2": -3.55, "asymmetry": 0.56, "isotope": "51V", "quadrupole_coupling_size_MHz": 4.46, "highest_NQR_line_MHz": 0.924}, "Ir1": {"Vzz_1e21_V_per_m2": -7.94, "asymmetry": 0.49, "Vzz_axis": "along c", "isotope": "191Ir", "quadrupole_coupling_size_MHz": 157, "highest_NQR_line_MHz": 81.4}, "Ir2": {"Vzz_1e21_V_per_m2": -10.1, "asymmetry": 0.28, "Vzz_axis": "along a", "isotope": "191Ir", "quadrupole_coupling_size_MHz": 199, "highest_NQR_line_MHz": 101}, "Ir3": {"Vzz_1e21_V_per_m2": 7.19, "asymmetry": 0.69, "Vzz_axis": "towards a neighbouring V", "isotope": "191Ir", "quadrupole_coupling_size_MHz": 142, "highest_NQR_line_MHz": 76.4}, "Pd": {"Vzz_1e21_V_per_m2": 1.94, "asymmetry": 0.5, "isotope": "105Pd", "quadrupole_coupling_size_MHz": 31.0, "highest_NQR_line_MHz": 8.91}}}, "ground_state": {"method": "r²SCAN", "program": "our DFT code", "energy_above_hull_meV_per_atom": 82, "magnetic_order": "ferromagnetic", "kind_of_order_is_decided_in_this_method": false}, "notes_on_the_results": {"notes": ["By Löwdin's projections in our DFT code, Ir1's d orbitals hold 7.95 electrons, and dxy + dx²−y² − (dxz + dyz)/2 − dz² is +0.06, with z along the axis of Vzz; Ir2's d orbitals hold 7.90 electrons, and dxy + dx²−y² − (dxz + dyz)/2 − dz² is +0.13, with z along the axis of Vzz; Ir3's d orbitals hold 7.90 electrons, and dxy + dx²−y² − (dxz + dyz)/2 − dz² is +0.01, with z along the axis of Vzz. These counts move charge from anions to cations, so they compare only between sites with like neighbours, and to about 0.03 electron. A positive imbalance makes Vzz more positive, but uneven p orbitals, which aren't counted, often outweigh it.", "The gradient at Pd is what is left of large parts that cancel. In our repeats of gradients over 0.3 × 10²¹ V/m² that passed our other checks, our DFT code's and VASP's sizes differed by over a quarter at 3 of 36 sites of Pd.", "The gradient at Ir1, Ir2 and Ir3 is less sure than the known error says.", "At V1, V2 and Pd, a coarser mesh of k-points may change the gradient by up to a quarter, or by 0.04 × 10²¹ V/m² where it is small.", "Where the asymmetry is near 1, Vzz's sign and axis say little.", "The remaining notes are on the crystal's structure and ground state.", "The magnetic order is undecided, since the lowest states are too close to rank with confidence. DFT often gives a metal weak moments that the real one lacks, so this one's may not be real."]}, "run_times": {"this_property": ["Our DFT code, r²SCAN single point with electric field gradients (8 atoms, 3,510 k-points, spin-polarised): 3.3 min on 16 vCPUs (Intel Xeon).", "Our DFT code, r²SCAN single point with electric field gradients on a coarser k-mesh as a check (8 atoms, 1,728 k-points, spin-polarised): 84 s on 16 vCPUs (Intel Xeon).", "Our DFT code, r²SCAN single point (8 atoms, 864 k-points, spin-polarised): 2.1 min on 16 vCPUs (Intel Xeon).", "Together these used 1.8 vCPU-hours."]}}